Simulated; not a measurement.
{"material": "amorphous Sb₃₆Te₃₈Se₂₆", "family": "infrared chalcogenide glasses", "design": {"base": "Sb", "second": "Se", "second_percent": 26, "third": "Te", "third_percent": 38, "fourth": null, "fourth_percent": 0}, "nominal_atomic_percent": {"Sb": 36.0, "Se": 26.0, "Te": 38.0}, "method": "One cell of this glass, which learned potentials quenched from the melt and DFT then relaxed. One cell's values scatter about the glass's. The melts were cooled under a load, which was chosen to bring six trial glasses near their measured densities. So fast a quench leaves more disorder than a real glass has, and the composition may really crystallise or unmix. VASP then calculated the cells in r²SCAN+rVV10 at one k-point, without spin. A cell counts as relaxed if no force is over 0.15 eV/Å. A learned potential proposes how the ions follow a strain or a field, and directions in which it slides are pinned. That can leave one cell's modulus a fifth too high. The moduli are Voigt's averages, an upper bound. Neighbours are counted within 0.4 Å of the sum of their covalent radii but not across four-membered rings, and their means are over the atoms. The mean bond length averages each kind of bond's median. The formation energy is from the elements' crystals and molecules, whose runs had their own cutoff and k-meshes, with no correction. The electrons' responses are plain r²SCAN's. The spectrum is of independent electrons on a finer mesh, with the empty bands raised by HSE06's shift. Tauc's line is fitted where α is 100,000 to 400,000 per cm. The index is at 1550 nm, from that spectrum alone. The index leaves out the defects' absorption, below the Tauc gap or under 0.25 eV in r²SCAN. A nearly gapless cell's index can be a fifth from the others'.", "check_against_measurements": {"summary": "Against measurements on chalcogenide films and glasses, this method's mean error, and its root-mean-square error in a change, were: density 3% low and 4% (32 cases, and 1 with no value); Young's modulus 14% low and 20% (32 cases); index 7% high and 11% (18 cases); dielectric constant κ 4% high and 24% (8 cases, and 2 with no value); Tauc gap 22% low and 29% (27 cases). Over amorphous materials of all sorts, they were 1% high and 2% for 50 bond lengths, and 1% high and 13% for 53 coordination numbers. Between like materials the Tauc gap did no better than predicting no change. There were too few cases to judge dielectric constant κ. No formation energy or thermal conductivity was compared.", "properties": {"density": {"bar": "met", "least_change_taken_as_resolved": "10%"}, "Young's modulus": {"bar": "missed, with an error in a change of 20%, against a bar of 13% and 44% for predicting no change", "least_change_taken_as_resolved": "22%"}, "refractive index": {"bar": "missed, with an error in a change of 11%, against a bar of 3.5% and 22% for predicting no change", "least_change_taken_as_resolved": "13%"}, "mean bond length": {"bar": "missed, with an error in a change of 2.7% among films, against a bar of 2% and 22% for predicting no change", "least_change_taken_as_resolved": "4%"}, "mean coordination number": {"bar": "missed, with an error in a change of 13% (15% among films), against a bar of 10% and 69% for predicting no change", "least_change_taken_as_resolved": "17%"}}, "failed": {"Tauc gap, between like materials": "an error in a change of 29%, against a bar of 9% and 24% for predicting no change"}}, "atoms_in_the_cell": {"Sb": 36, "Se": 26, "Te": 38}, "density_g_per_cm3": 5.577, "youngs_modulus_gpa": 19.521, "mean_coordination": 2.52, "mean_bond_length_angstrom": 2.792, "formation_energy_ev_per_atom": -0.075, "refractive_index": 4.221, "tauc_gap_ev": 0.879, "bulk_modulus_gpa": 15.627, "shear_modulus_gpa": 7.556, "hse06_gap_between_levels_at_gamma_ev": 1.089, "failures": ["It gave no response to a field. The electrons didn't reach self-consistency."], "structure_from_the_learned_potential": {"cubic_cell_side_angstrom": 14.716, "positions_angstrom": {"Sb": [[4.286, 4.877, 4.138], [13.441, 14.553, 4.606], [0.08, 6.848, 8.251], [2.103, 11.015, 11.606], [13.569, 10.601, 8.876], [13.37, 3.005, 9.746], [9.836, 10.012, 3.704], [2.377, 1.968, 9.611], [3.593, 2.645, 1.96], [7.154, 8.245, 5.865], [1.481, 3.274, 13.18], [9.591, 13.516, 7.818], [8.707, 7.906, 12.596], [8.604, 14.135, 12.167], [5.133, 5.25, 14.356], [4.476, 11.04, 0.165], [0.278, 8.985, 2.199], [1.684, 3.388, 6.144], [1.568, 7.33, 13.142], [3.416, 7.464, 6.347], [3.389, 14.63, 5.044], [0.849, 11.079, 5.371], [12.434, 5.603, 13.083], [14.332, 0.721, 0.693], [6.168, 0.547, 9.131], [4.92, 1.354, 12.891], [6.328, 14.186, 1.295], [10.584, 4.127, 5.029], [9.712, 0.342, 4.135], [11.65, 7.059, 2.232], [10.976, 3.158, 1.403], [10.349, 13.291, 0.594], [13.532, 11.913, 13.002], [10.111, 5.118, 9.87], [9.844, 9.327, 8.868], [6.51, 6.982, 9.529]], "Se": [[0.369, 12.771, 3.361], [8.945, 3.313, 3.14], [8.617, 6.91, 7.88], [1.584, 8.919, 7.606], [9.121, 7.559, 3.816], [8.206, 12.841, 2.54], [0.213, 1.827, 7.648], [2.595, 1.129, 14.7], [11.344, 1.778, 5.765], [11.202, 13.081, 5.052], [12.287, 4.749, 8.105], [13.838, 12.348, 6.981], [5.266, 8.819, 7.788], [12.5, 4.354, 3.213], [3.848, 1.825, 6.765], [7.871, 5.607, 11.678], [0.625, 1.297, 11.46], [13.922, 3.214, 0.182], [13.94, 7.132, 0.734], [2.638, 5.137, 0.382], [0.25, 9.208, 11.788], [5.978, 2.805, 0.306], [4.095, 12.864, 1.984], [9.598, 11.811, 13.334], [12.256, 0.549, 2.367], [7.582, 13.08, 9.598]], "Te": [[5.522, 8.321, 13.422], [1.187, 1.948, 3.6], [6.114, 13.065, 13.078], [1.433, 12.381, 14.026], [12.481, 14.523, 13.332], [12.942, 11.175, 1.472], [8.962, 2.876, 8.402], [6.004, 10.699, 4.01], [5.876, 4.312, 8.261], [1.435, 6.672, 3.964], [8.938, 0.965, 14.696], [9.999, 5.724, 0.319], [10.751, 9.528, 0.86], [14.199, 5.713, 5.671], [10.765, 0.931, 9.413], [3.778, 7.715, 11.316], [2.779, 8.65, 0.798], [2.342, 12.594, 7.283], [0.065, 5.246, 11.258], [12.57, 9.587, 4.531], [3.809, 14.328, 10.448], [3.513, 9.514, 4.165], [5.073, 12.816, 6.591], [11.251, 11.7, 10.037], [7.723, 0.194, 6.13], [2.537, 5.386, 8.473], [7.251, 2.031, 11.338], [6.681, 4.877, 5.672], [7.587, 9.694, 10.685], [6.686, 9.736, 1.415], [11.452, 7.763, 11.48], [0.134, 12.727, 10.479], [5.555, 1.225, 3.611], [12.112, 8.403, 6.98], [5.891, 6.205, 2.321], [11.137, 3.354, 11.921], [3.976, 3.784, 11.583], [8.641, 10.619, 6.629]]}}, "structure_relaxed_by_dft": {"cubic_cell_side_angstrom": 14.978, "positions_angstrom": {"Sb": [[4.791, 3.954, 4.38], [13.594, 14.879, 4.779], [0.247, 6.93, 8.172], [2.14, 11.534, 12.139], [13.975, 10.728, 9.17], [13.652, 3.085, 9.788], [9.965, 10.087, 3.661], [2.474, 2.036, 9.835], [3.258, 2.703, 1.829], [7.26, 8.459, 6.003], [1.275, 3.34, 13.27], [9.681, 13.593, 8.052], [8.987, 7.973, 12.672], [8.748, 14.27, 12.292], [4.542, 5.724, 0.224], [4.863, 11.159, 0.198], [0.333, 8.938, 2.312], [1.874, 3.558, 6.251], [1.965, 7.639, 13.336], [3.632, 7.847, 6.292], [3.582, 0.027, 5.065], [0.717, 11.408, 5.547], [12.731, 5.583, 13.235], [14.473, 0.812, 0.787], [6.019, 0.145, 9.156], [4.995, 1.949, 13.359], [6.484, 14.502, 0.907], [10.639, 4.424, 5.044], [9.862, 0.552, 4.414], [11.813, 7.284, 2.183], [11.057, 3.32, 1.47], [10.426, 13.769, 0.624], [13.597, 12.109, 13.57], [10.438, 5.227, 9.971], [10.257, 9.282, 8.819], [6.731, 7.048, 9.603]], "Se": [[0.085, 13.063, 3.573], [9.021, 3.552, 3.2], [8.725, 6.931, 7.862], [1.718, 9.037, 7.626], [9.287, 7.645, 3.757], [8.281, 13.218, 2.234], [0.322, 2.05, 7.821], [2.845, 1.103, 14.709], [11.249, 2.095, 6.059], [11.362, 13.504, 5.231], [12.526, 4.821, 8.173], [13.812, 12.346, 7.152], [5.441, 9.153, 7.836], [12.592, 4.514, 3.234], [3.936, 1.858, 6.9], [8.081, 5.747, 11.654], [0.628, 1.323, 11.585], [13.975, 3.266, 0.101], [14.136, 7.332, 0.71], [2.1, 4.85, 0.84], [0.528, 9.458, 12.158], [6.021, 3.512, 0.201], [4.342, 13.097, 1.8], [9.968, 12.196, 13.575], [12.493, 0.647, 2.511], [7.562, 13.081, 9.718]], "Te": [[6.187, 8.301, 13.849], [1.203, 1.908, 3.567], [6.234, 13.114, 13.282], [1.229, 12.553, 14.624], [12.78, 14.824, 13.65], [12.948, 11.402, 1.466], [8.982, 2.589, 8.967], [6.152, 10.909, 4.21], [6.227, 4.113, 8.543], [1.603, 6.792, 3.977], [9.013, 1.109, 14.563], [10.287, 5.821, 0.177], [10.828, 9.699, 0.799], [14.598, 5.796, 5.608], [10.966, 0.578, 9.705], [4.27, 8.469, 11.844], [2.898, 8.717, 0.866], [2.182, 13.043, 7.397], [0.07, 5.213, 11.288], [12.776, 9.731, 4.513], [3.794, 14.659, 10.826], [3.535, 10.053, 4.299], [4.921, 13.08, 6.862], [11.504, 11.537, 10.201], [7.855, 14.926, 6.296], [2.742, 5.429, 8.379], [7.388, 1.952, 11.188], [6.944, 4.867, 5.971], [7.896, 9.665, 10.685], [6.769, 9.715, 1.728], [11.79, 7.584, 11.384], [0.061, 12.886, 10.776], [5.818, 1.328, 3.653], [12.426, 8.381, 6.921], [5.691, 6.16, 2.798], [11.322, 3.441, 12.041], [3.844, 4.022, 11.839], [8.936, 10.681, 6.674]]}}, "run_times": ["melt and quench on a learned NEP in LAMMPS, and an anneal on PET-MAD-S 1.6, 6 runs (100 atoms): 1,086 to 1,460 s each on 4 vCPUs (Intel Xeon).", "r²SCAN+rVV10 relaxation in VASP, 6 runs (100 atoms): 1,016 to 2,096 s each on 16 vCPUs (AMD EPYC).", "a step, with no result, 4 runs: 74 to 11,885 s each on 16 vCPUs (AMD EPYC, Intel Xeon).", "r²SCAN+rVV10 elastic constants in VASP, 6 runs (100 atoms): 1,155 to 2,481 s each on 16 vCPUs (AMD EPYC, Intel Xeon).", "HSE06 levels in VASP, 4 runs (100 atoms): 161 to 222 s each on 16 vCPUs (AMD EPYC, Intel Xeon).", "r²SCAN optical spectrum in VASP, 4 runs (100 atoms): 667 to 1,176 s each on 16 vCPUs (AMD EPYC, Intel Xeon)."]}